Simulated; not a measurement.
{"formula": "Na2CaVCl6", "space_group": "R3", "property": "effective masses", "method": {"name": "r²SCAN+U without spin–orbit coupling or phonons, as the bare bands' conductivity masses, averaged over each edge's carriers at 300 K", "program": "The DFT code and BoltzTraP2 26.3.1"}, "notes": ["A carrier's mass is the harmonic mean over directions.", "The distance to the next band is the least at one k-point, among the states within 0.1 eV of the edge.", "A density-of-states mass is that of one band with both spins which would hold as many carriers.", "The moments are held in their order, which a real crystal may have lost at 300 K. Another order, even of nearly the same energy, can halve or double a heavy mass.", "These masses can depend strongly on the U, and with the same U two codes differed by a quarter in one of our tests. Real carriers in such a crystal may hop as small polarons, which are left out.", "Coordinates of k are in the reciprocal axes of the conventional cell.", "The remaining notes are on the crystal's structure and ground state.", "In our tests on five chlorides and bromides, the gap in r²SCAN with a U was up to 1.5 eV too narrow.", "r²SCAN+U can choose the wrong magnetic order, or give one to a crystal that really has none."], "caution": "Some of these results are doubtful; see the notes after them.", "structure": {"cell": {"a": 6.808, "c": 18.112}, "sites": [["Na", "3a", 0, 0, 0], ["Na", "3a", 0, 0, 0.4959], ["Ca", "3a", 0, 0, 0.1997], ["V", "3a", 0, 0, 0.6957], ["Cl", "9b", 0.0038, 0.3764, 0.4379], ["Cl", "9b", 0.0515, 0.689, 0.2771]], "relaxed_in": "r²SCAN+U (U = 1 eV on V)", "starting_structure": "a calculated one from the Alexandria database"}, "values": {"electron_mass_mₑ": 5.2, "electron_masses_by_direction_mₑ": {"in the ab plane": 5.4, "along c": 4.9}, "electron_density_of_states_mass_mₑ": 9.0, "effective_density_of_conduction_states_at_300_K_per_cm3": 6.8e+20, "conduction_bottom_at": "zone-boundary point k = (0, 0.5, 1)", "distance_to_the_next_conduction_band_of_its_spin_eV": 0.0, "distance_to_the_conduction_bottom_of_the_other_spin_eV": 0.84, "hole_mass_mₑ": 16, "hole_masses_by_direction_mₑ": {"in the ab plane": 18, "along c": 12}, "hole_density_of_states_mass_mₑ": 13, "effective_density_of_valence_states_at_300_K_per_cm3": 1.2e+21, "valence_top_at": "zone-boundary point k = (0, 0.5, 1)", "distance_to_the_next_valence_band_of_its_spin_eV": 0.0, "distance_to_the_valence_top_of_the_other_spin_eV": 2.26}, "ground_state": {"method": "r²SCAN+U", "program": "dft", "energy_above_hull_meV_per_atom": 27, "magnetic_order": "ferromagnetic", "kind_of_order_is_decided_in_this_method": false}, "notes_on_the_results": {"notes": ["The remaining notes are on the crystal's structure and ground state.", "The magnetic order is undecided, since the lowest states are too close to rank with confidence.", "The gap depends on the order: in r²SCAN+U and on the same k-points, another state, with opposed spins and no net moment, has a gap that is 0.09 eV wider."], "on_the_method": {"known_error": "We have no test on magnets or on bands as narrow as its electrons' and holes', whose masses depend strongly on the functional and the U, and whose real carriers often hop as small polarons."}}, "run_times": {"this_property": ["r²SCAN+U single point with band energies, 6 runs (10 atoms, 200 k-points, spin-polarised): from 11 s (bands at 1 k-point) to 71 s (bands at 320 k-points) on 16 vCPUs (Intel Xeon), summing to 3.7 min.", "BoltzTraP2, band interpolation and Boltzmann transport (10 atoms, 5 bands, 386 irreducible k-points): 6 s on 4 vCPUs (AMD EPYC).", "Together these used 60 vCPU-minutes."]}}